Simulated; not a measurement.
{"formula": "Ni3Se4", "space_group": "R-3m", "property": "plasma frequency and Fermi velocity", "method": {"name": "r²SCAN+rVV10", "program": "The DFT code and BoltzTraP2 26.3.1", "known_error": "In our tests on 28 metals, its plasma frequencies missed the measured ones by 13% in the median and were mostly too high, most of all in the magnets Fe and FeSn, at 1.7 and 2.6 times the measured."}, "notes": ["BoltzTraP2 interpolated the bands from 484 irreducible k-points. The sums over the Fermi surface are at 300 K, without spin–orbit coupling. The plasma frequency is Drude's, unscreened. All electrons are taken to have one mean free path λ, which isn't calculated. Correlations that make electrons heavier are left out."], "caution": "The crystal's structure or ground state is in some doubt; see the notes after the results.", "structure": {"cell": {"a": 3.538, "c": 33.257}, "sites": [["Ni", "3a", 0, 0, 0], ["Ni", "6c", 0, 0, 0.1468], ["Se", "6c", 0, 0, 0.2967], ["Se", "6c", 0, 0, 0.449]], "relaxed_in": "r²SCAN+rVV10", "starting_structure": "a guess, made by putting other elements into a known structure and scaling its cell"}, "values": {"plasma_frequency_eV": 4.14, "rms_fermi_velocity_1e5_m_per_s": 5.35, "resistivity_times_mean_free_path_1e-16_ohm_m2": 15.7, "lowest_plasma_frequency_eV": 2.83, "highest_plasma_frequency_eV": 4.66, "resistivity_times_mean_free_path_along_best_axis_1e-16_ohm_m2": 12.7, "resistivity_times_mean_free_path_along_worst_axis_1e-16_ohm_m2": 29.9}, "ground_state": {"method": "r²SCAN+rVV10", "program": "dft", "energy_above_hull_meV_per_atom": 100, "magnetic_order": "none"}, "notes_on_the_results": {"notes": ["The plasma frequency is 4.66 eV in the ab plane and 2.83 along c, with a root mean square of 4.14. On their own k-mesh, these sums have 0.39 states per eV and atom at the Fermi level.", "The resistivity times λ is 12.7 × 10⁻¹⁶ Ω m² in the ab plane and 29.9 along c, with a harmonic mean of 15.7.", "The remaining notes are on the crystal's structure and ground state.", "The crystal lies 100 meV per atom above another structure of this formula, one from the Materials Project in space group Fd-3m.", "Another structure of this formula, a measured one (COD 9009244) in space group C2/m, lies 67 meV per atom below the crystal."]}, "run_times": {"this_property": ["r²SCAN+rVV10 single point with band energies (7 atoms, 432 k-points, bands at 72 k-points): 22 s on 4 vCPUs (Intel Xeon).", "r²SCAN+rVV10 single point with band energies, 4 runs (7 atoms, 432 k-points): from 10 s (bands at 484 k-points) to 17 s (bands at 320 k-points) on 16 vCPUs (Intel Xeon), summing to 48 s.", "BoltzTraP2, band interpolation and Boltzmann transport, 3 runs (7 atoms): from 4 s (7 bands, 198 irreducible k-points) to 7 s (8 bands, 484 irreducible k-points) on 4 vCPUs (AMD EPYC), summing to 16 s.", "Together these used 15 vCPU-minutes."]}}